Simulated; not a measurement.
{"formula": "Zr6IrAl2", "space_group": "P-62m", "property": "relaxed structure and formation energy", "method": {"name": "r²SCAN", "program": "dft", "known_error": "On alloys and other crystals with few anions or none in our tests, it missed measured formation enthalpies by 0.05 eV per atom and volumes by 1.5% on average. Its competing phases and elements may have used any of our builds. Put on one zero, their energies agreed within 0.13 meV per atom in nine of ten, but about one magnetic run in fifty ended in another state."}, "notes": ["A learned potential took the relaxation's first steps, and DFT finished it. No distortion of lower symmetry was looked for, except any that an order of spins or orbitals brings, so the crystal may be unstable against one.", "The values with spin–orbit coupling rest on a further run, with no atom moved. All the others leave it out.", "The hull is built from a list of measured and predicted phases of these elements, in the same method. Most of those were relaxed by a learned potential and then loosely by DFT, which in a few left the potential's cell as it was.", "In our tests the cohesive energies of 22 transition metals missed by 0.4 eV per atom on average, and a compound carries its elements' errors in proportion.", "The states at the Fermi level are averaged over about 0.1 eV.", "A label such as Zr1 counts that element's sites, in the structure's order.", "The formation energy is relative to ω-Zr (lower in r²SCAN than its usual form), fcc Ir and fcc Al.", "Our list of phases has no other structure of this formula, so none was compared."], "values": {"formation_energy_eV_per_atom": -0.505, "energy_above_hull_meV_per_atom": 20, "cohesive_energy_eV_per_atom": 5.89, "band_gap_eV": 0.0, "states_at_fermi_level_per_eV_per_atom": 1.14, "unenhanced_sommerfeld_coefficient_mJ_per_K2_per_mol_of_atoms": 2.69, "density_g_per_cm3": 7.02, "volume_Å3_per_atom": 20.87, "magnetic_order": "none", "formation_energy_with_spin_orbit_eV_per_atom": -0.506, "band_gap_with_spin_orbit_eV": 0.0, "states_at_fermi_level_with_spin_orbit_per_eV_per_atom": 1.13, "dimensions_of_bonding": 3, "is_polar": false, "nearest_neighbours_Å": {"Zr–Ir": 2.68, "Zr–Al": 2.97}, "neighbours": {"Zr1": "4 Al at 2.97 Å, 8 Zr (2 at 3.20, 4 at 3.29 and 2 at 3.39 Å) and 1 Ir at 3.21 Å", "Zr2": "2 Ir at 2.68 Å (78° apart), 2 Al at 3.00 Å and 10 Zr at 3.20 to 3.60 Å", "Ir": "9 Zr (6 at 2.68 and 3 at 3.21 Å)", "Al": "9 Zr (6 at 2.97 and 3 at 3.00 Å)"}, "shortest_distances_of_other_pairs_Å": {"Ir–Ir": 3.39, "Al–Al": 3.39}, "lowest_mixture_of_other_formulas": [{"formula": "Zr3Al", "space_group": "Pm-3m", "share_of_atoms": 0.356, "formation_energy_eV_per_atom": -0.309, "structure_is_from": "the Materials Project"}, {"formula": "Zr2Ir", "space_group": "Pnma", "share_of_atoms": 0.333, "formation_energy_eV_per_atom": -0.765, "structure_is_from": "Alexandria"}, {"formula": "Zr4Al3", "space_group": "P6/mmm", "share_of_atoms": 0.311, "formation_energy_eV_per_atom": -0.512, "structure_is_from": "the Materials Project"}], "energy_above_that_mixture_meV_per_atom": 20}, "structure": {"cell": {"a": 8.002, "c": 3.387}, "sites": [["Zr", "3f", 0.4009, 0, 0], ["Zr", "3g", 0.7401, 0, 0.5], ["Ir", "1a", 0, 0, 0], ["Al", "2d", "1/3", "2/3", 0.5]], "relaxed_in": "r²SCAN", "before_relaxation": {"source": "a guess, made by putting other elements into another crystal's structure, and relaxing or resizing it with learned potentials", "space_group": "P-62m", "cell": {"a": 8.026, "c": 3.381}, "sites": [["Zr", "3f", 0.4014, 0, 0], ["Zr", "3g", 0.7402, 0, 0.5], ["Ir", "1a", 0, 0, 0], ["Al", "2d", "1/3", "2/3", 0.5]]}}, "notes_on_the_results": {"notes": ["The relaxed crystal is itself among the listed phases, one built by analogy with a form of Zr₆CoAl₂.", "No lower state came from starting with parallel or opposed spins."]}, "run_times": {"relaxation_and_ground_state": ["The learned potential PET-MAD, first guess at the structure, which DFT may not use (9 atoms): 14 s on 4 vCPUs (AMD EPYC).", "r²SCAN single point, 14 runs (9 atoms): from 10 s (275 k-points, light settings) to 67 s (275 k-points, spin-polarised, light settings) on 4 vCPUs (AMD EPYC), summing to 6.4 min.", "r²SCAN single point, 5 runs (spin-polarised, light settings): from 16 s (18 atoms, 150 k-points) to 60 s (18 atoms, 198 k-points) on 16 vCPUs (AMD EPYC), summing to 2.5 min.", "r²SCAN relaxation (9 atoms, 275 k-points, 5 steps): 24 s on 4 vCPUs (AMD EPYC).", "r²SCAN relaxation (9 atoms, 735 k-points, 4 steps): 13 s on 16 vCPUs (AMD EPYC).", "r²SCAN single point with band energies (9 atoms, 300 k-points, bands at 118 k-points): 9 s on 16 vCPUs (AMD EPYC).", "r²SCAN single point with density of states (9 atoms, 144 k-points, 1,152-point k-mesh for the density of states): 21 s on 4 vCPUs (AMD EPYC).", "r²SCAN+SOC single point with density of states (9 atoms, 144 k-points, 1,152-point k-mesh for the density of states): 22 s on 16 vCPUs (AMD EPYC).", "Together these used 81 vCPU-minutes."]}}